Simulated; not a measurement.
{"formula": "Cs3La2NpSe6", "space_group": "C2/m", "property": "Mössbauer parameters", "of": {"nucleus": "237Np"}, "method": {"name": "r²SCAN+rVV10", "program": "dft", "known_error": "In our tests its isomer shifts missed 6 measured ones by 6 mm/s on average, of a range of 92."}, "notes": ["The parameters are for atoms at rest. They are calculated with harder PAW data than usual. Velocities are for the γ ray of 59.54 keV. The coupling is eQVzz, for the ground level's tabulated quadrupole moment Q of +3886 mb (Stone, IAEA, INDC(NDS)-0833, 2021).", "The isomer shift is against NpAl₂, from the density at the nucleus by a straight line that is fitted to the measured shifts of 6 sites. So few sites, of which only one is in a metal, make the known error itself unsure. The one of Np(VI) was missed by 16 mm/s when it was left out of the fit. We haven't compared this nucleus's calculated couplings with measured ones.", "Spin–orbit coupling is left out, which can move the gradients at and beside Np. In our tests it moved some heavy elements' by next to nothing, and Bi's in Bi₂Se₃ by over half.", "The gradients are those of the magnetic state, whose order, uneven filling of the orbitals or slight distortion can give a site a gradient or an asymmetry that the structure's symmetry forbids.", "The remaining notes are on the crystal's structure and ground state.", "A partly filled 5f shell has several states in r²SCAN, and a calculation can end in one that is up to 0.1 eV per atom above the lowest, with another gap and another ranking of the magnetic orders.", "The ground state's moments on neptunium are the spins alone, without the orbital moments that spin–orbit coupling brings. The real moments on neptunium, and their order, may be quite different, or they may vanish.", "r²SCAN puts the filled 5f levels of neptunium too high and the empty ones too low, so the real gap may be much wider than r²SCAN's.", "With spin–orbit coupling a gap in r²SCAN+rVV10 is usually too narrow, so it needn't be nearer the real one than the gap without.", "r²SCAN+rVV10 can choose the wrong magnetic order, or give one to a crystal that really has none."], "caution": "The crystal's structure or ground state is in some doubt; see the notes after the results.", "values": {"sites": {"Np": {"isomer_shift_mm_per_s": 24, "quadrupole_coupling_mm_per_s": null}}}, "structure": {"cell": {"a": 7.653, "b": 13.255, "c": 8.703, "beta": 107.02}, "sites": [["Cs", "2a", 0, 0, 0], ["Cs", "4g", 0, 0.3319, 0], ["La", "4h", 0, 0.1664, 0.5], ["Np", "2d", 0, 0.5, 0.5], ["Se", "4i", 0.2362, 0, 0.6928], ["Se", "8j", 0.2281, 0.3361, 0.692]], "relaxed_in": "r²SCAN+rVV10", "starting_structure": "a calculated one from the Alexandria database"}, "ground_state": {"method": "r²SCAN+rVV10", "program": "dft", "energy_above_hull_meV_per_atom": 1, "magnetic_order": "antiferromagnetic"}, "notes_on_the_results": {"notes": ["At Np the calculation gives a quadrupole coupling eQVzz of +22.41 mm/s, from Vzz = +11.5 at 57° to its shortest bond (to Se) and η = 0.04, with Vzz in 10²¹ V/m².", "No quadrupole coupling is given as a value, since the f shell may be partly filled, and this calculation can't be relied on for which of its orbitals are filled.", "No hyperfine field is given, since at Np it usually comes mostly from the 5f electrons' orbital moment, which needs spin–orbit coupling.", "The remaining notes are on the crystal's structure and ground state.", "The ground state's band edges weren't searched for again with spin–orbit coupling, so its gap with that may be too wide."]}, "run_times": {"this_property": ["r²SCAN+rVV10 single point with electric field gradients (24 atoms, 64 k-points, spin-polarised, 800 eV cutoff): 8.3 min on 32 vCPUs (Intel Xeon)."]}}